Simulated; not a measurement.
{"formula": "Ag14AuAl", "space_group": "Amm2", "property": "plasma frequency and Fermi velocity", "method": {"name": "r²SCAN", "program": "The DFT code and BoltzTraP2 26.3.1", "known_error": "In our tests on 28 metals, its plasma frequencies missed the measured ones by 13% in the median and were mostly too high, most of all in the magnets Fe and FeSn, at 1.7 and 2.6 times the measured."}, "notes": ["BoltzTraP2 interpolated the bands from 6886 irreducible k-points. The sums over the Fermi surface are at 300 K, without spin–orbit coupling. The plasma frequency is Drude's, unscreened. All electrons are taken to have one mean free path λ, which isn't calculated. Correlations that make electrons heavier are left out."], "values": {"plasma_frequency_eV": 7.08, "rms_fermi_velocity_1e5_m_per_s": 11.3, "resistivity_times_mean_free_path_1e-16_ohm_m2": 11.8, "lowest_plasma_frequency_eV": 6.86, "highest_plasma_frequency_eV": 7.23, "resistivity_times_mean_free_path_along_best_axis_1e-16_ohm_m2": 11.5, "resistivity_times_mean_free_path_along_worst_axis_1e-16_ohm_m2": 12.3}, "structure": {"cell": {"a": 9.474, "b": 5.741, "c": 10.087}, "sites": [["Ag", "2a", 0, 0, 0.001], ["Ag", "2a", 0, 0, 0.5], ["Ag", "4c", 0.2473, 0, 0.6655], ["Ag", "4c", 0.2522, 0, 0.1671], ["Ag", "4d", 0, 0.249, 0.2513], ["Ag", "4e", 0.5, 0.2498, 0.5808], ["Ag", "8f", 0.2525, 0.2479, 0.4154], ["Au", "2b", 0.5, 0, 0.8301], ["Al", "2b", 0.5, 0, 0.3296]], "relaxed_in": "r²SCAN", "starting_structure": "a calculated one from the Alexandria database"}, "ground_state": {"method": "r²SCAN", "program": "dft", "energy_above_hull_meV_per_atom": 26, "magnetic_order": "none"}, "notes_on_the_results": {"notes": ["The plasma frequency is 7.23 eV along a, 7.14 along b and 6.86 along c, with a root mean square of 7.08. On their own k-mesh, these sums have 0.26 states per eV and atom at the Fermi level.", "The resistivity times λ is 11.5 × 10⁻¹⁶ Ω m² along a, 11.5 along b and 12.3 along c, with a harmonic mean of 11.8."]}, "run_times": {"this_property": ["r²SCAN single point with band energies, 28 runs (16 atoms, 180 k-points): from 16 s (bands at 63 k-points) to 4.1 min (bands at 529 k-points) on 16 vCPUs, summing to 37 min.", "BoltzTraP2, band interpolation and Boltzmann transport, 5 runs (16 atoms): from 9 s (5 bands, 63 irreducible k-points) to 44 s (6 bands, 2,496 irreducible k-points) on 4 vCPUs (Intel Xeon), summing to 1.8 min.", "BoltzTraP2, band interpolation and Boltzmann transport (16 atoms, 6 bands, 6,886 irreducible k-points): 2.8 min on 32 vCPUs (AMD EPYC).", "Together these used 12 vCPU-hours."]}}